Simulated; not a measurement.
{"material": "amorphous Ti₈₈Hf₁₂ oxide", "nominal_atomic_percent": {"Hf": 4.0, "O": 66.67, "Ti": 29.33}, "how_its_cells_were_made": "The learned potential PET-MAD-S 1.6 cooled 6 melts of about 99 atoms (starting temperature 2500 to 3500 K) at 55 to 77 K/ps, with its pressure corrected to DFT's, to 45% of their starting temperature, and then to 300 K in a few ps. VASP, in r²SCAN+rVV10 without spin, then relaxed each glass's atoms and volume at 0 K. Springs kept the hot anions from pairing. So fast a quench leaves more disorder than a real glass has, and the composition may really crystallise or unmix.", "cell": "Number 4 of 6. One cell's values scatter about the glass's.", "atoms_in_the_cell": {"Hf": 4, "O": 66, "Ti": 29}, "structure": {"method": "A learned potential's quench, last relaxed in r²SCAN+rVV10 by our DFT code.", "cubic_cell_side_angstrom": 10.366, "positions_angstrom": {"Hf": [[4.58, 8.31, 6.68], [5.31, 2.1, 6.51], [4.91, 0.06, 3.84], [7.14, 2.46, 3.56]], "O": [[10.24, 5.0, 7.84], [2.93, 8.78, 7.65], [1.52, 1.84, 3.65], [5.85, 8.74, 3.28], [7.93, 7.5, 2.5], [6.89, 3.51, 5.43], [9.75, 8.59, 0.58], [3.48, 1.55, 7.36], [2.28, 8.49, 0.13], [8.52, 9.27, 4.64], [5.74, 5.04, 9.16], [0.83, 2.68, 8.77], [8.97, 9.97, 7.38], [4.22, 2.21, 4.67], [1.84, 3.59, 5.76], [4.64, 4.11, 6.71], [10.23, 1.2, 1.62], [3.43, 0.28, 2.53], [9.26, 5.89, 0.15], [3.46, 5.02, 4.08], [0.39, 8.11, 8.42], [0.64, 4.05, 3.58], [3.84, 6.71, 9.62], [5.59, 8.53, 8.55], [6.9, 4.57, 0.85], [4.11, 10.11, 5.69], [8.1, 9.98, 2.11], [0.93, 9.46, 2.85], [3.59, 3.15, 2.23], [8.1, 7.57, 8.49], [2.96, 7.68, 2.69], [2.38, 1.5, 0.6], [7.01, 1.48, 9.96], [8.61, 3.75, 9.18], [5.76, 1.3, 2.46], [8.81, 4.78, 2.72], [5.17, 6.47, 7.2], [3.49, 7.57, 5.07], [1.03, 6.39, 5.17], [9.14, 2.19, 4.04], [6.63, 2.96, 7.87], [5.99, 4.03, 3.14], [4.67, 6.15, 1.81], [0.42, 3.68, 0.88], [5.02, 9.04, 0.81], [4.4, 0.82, 9.75], [1.55, 9.24, 5.37], [5.88, 6.39, 4.61], [6.22, 0.45, 7.47], [1.38, 5.93, 9.85], [6.77, 7.11, 0.32], [8.14, 2.44, 1.71], [3.25, 3.64, 9.03], [6.56, 0.97, 4.98], [9.18, 2.28, 6.78], [0.85, 1.16, 6.21], [6.57, 8.62, 5.98], [9.73, 4.38, 5.63], [1.56, 0.35, 8.4], [7.43, 9.55, 10.18], [7.42, 5.47, 7.18], [0.09, 7.18, 3.1], [5.15, 2.98, 0.37], [8.47, 6.48, 4.88], [9.55, 0.5, 9.57], [2.49, 5.99, 7.5]], "Ti": [[8.59, 4.02, 7.29], [6.48, 6.85, 8.74], [5.1, 4.34, 1.67], [7.71, 10.07, 6.08], [5.94, 10.32, 9.21], [8.46, 0.82, 0.69], [2.35, 0.01, 6.67], [2.01, 7.46, 8.98], [2.56, 1.9, 9.05], [7.37, 7.78, 4.41], [9.26, 8.85, 9.03], [6.8, 3.34, 9.62], [4.23, 6.56, 3.68], [10.29, 1.26, 8.0], [6.74, 8.66, 1.39], [9.93, 3.07, 2.29], [2.9, 3.25, 4.0], [8.0, 5.88, 1.33], [0.09, 4.7, 9.75], [3.72, 7.71, 0.85], [4.22, 1.56, 1.17], [1.21, 5.15, 6.51], [6.08, 5.09, 5.98], [4.04, 5.09, 8.35], [9.65, 8.73, 2.3], [0.14, 2.61, 5.2], [9.9, 5.61, 4.06], [1.67, 7.97, 4.16], [1.55, 0.71, 2.21]]}}, "density": {"method": "The volume that VASP's r²SCAN+rVV10 gave after the learned potential's quench.", "known_error": "It was 4% from the measured density (root mean square) in 45 oxide glasses and dense films.", "g_per_cm3": 4.71}, "thermal_conductivity": {"method": "Calculated by the harmonic theory of Allen and Feldman, in r²SCAN+rVV10 without spin, by our plane-wave PAW DFT code. That relaxed the cell's atoms again at its volume, to 0.003 eV/Å, and found its force constants by perturbation theory, at 500 eV and Γ. They were interpolated to 4×4×4 wavevectors, with the long-ranged forces of the Born charges. A mode's diffusivity sums its couplings to the others by the heat flux, and we gave that sum's delta function a Gaussian's standard deviation of 1.3 meV, which is four spacings of the lower half of the modes. The modes have Bose–Einstein statistics, and the structure is frozen at every temperature. Anharmonicity, the long free paths of sound waves, any electrons' heat and a film's interfaces are left out.", "known_error": "It usually reads low, and it failed its check on films. For about 55 bulk oxide glasses at room temperature, it gave a median 0.8 of the measured value, and 0.65 to 1.1 for eight in ten. About a quarter of those were measured as diffusivities, which we multiplied by our own heat capacities. For 19 oxide and nitride films the median was 0.8 too, but that range was 0.5 to 1.6, and it predicted the changes between one laboratory's films no better than assuming none. In–Zn and In–Ga–Zn oxides read 0.45 to 0.75, and no oxide of Hf or Zr could be checked. Other temperatures are nearly unchecked, and the cold values can be much lower still, as Si₃N₄'s was at 100 K.", "at_300_k_w_per_m_k": 1.11, "along_x_y_and_z_at_300_k_w_per_m_k": [1.06, 1.11, 1.16], "by_temperature_w_per_m_k": {"100 K": 0.458, "150 K": 0.7, "200 K": 0.882, "250 K": 1.01, "300 K": 1.11, "400 K": 1.23, "500 K": 1.3, "600 K": 1.34}}, "dielectric_response": {"method": "Perturbation theory in r²SCAN+rVV10 by our DFT code, on a shifted 2×2×2 mesh, with the ions' part from the harmonic modes at Γ. One soft mode can dominate that part in a cell.", "known_error": "These weren't themselves checked against measurements. In 356 oxide cells both constants were a median 2% above those of a method in VASP, whose static constant erred by about 25% against measured oxides. That one was 1.6 to 1.8 times too high for five of nine films with much La or Zr, and only 0.4 to 0.6 of the four highest measured constants, those of Nb₂O₅, SrTa₂O₆, LaLuO₃ and a bismuth borate.", "electronic_dielectric_constant": 5.53, "static_dielectric_constant": 27.2, "mean_born_charges_e": {"Hf": 5.58, "O": -2.65, "Ti": 5.25}}, "run_times": ["r²SCAN+rVV10 relaxation, perturbation theory with a field and Allen–Feldman sums in our DFT code (99 atoms): 462 s on 16 vCPUs (AMD EPYC)."]}